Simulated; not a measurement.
{"formula": "MgSc2Zr3N6", "space_group": "C2/m", "property": "optical response and colour of a metal", "method": {"name": "r²SCAN", "program": "dft", "known_error": "In our tests on 21 metals, its reflectance near 633 nm missed the measured one by 4 percentage points in the median, but by 19 to 28 in copper, TiN and AuAl₂, and in an earlier test by 38 in VN."}, "notes": ["The spectrum is that of independent particles, without local fields or spin–orbit coupling. The free electrons' damping isn't calculated, but taken as 0.1 eV. The transitions between bands are smeared by 0.1 eV, and their lifetimes, which would smooth peaks and dips, are left out.", "A reflectance is a flat surface's at normal incidence, and the colour is that of its mirror reflection in daylight. They and ε are means over polarisations. The film is free-standing and has that mean ε, and the sunlight is AM1.5G. The sphere is far smaller than the wavelength, and a value for a range is a mean over photon energy. The dip is the lowest clear local minimum from 390 to 750 nm, and its place is only rough.", "The lowest plasmon is taken as the first energy at which ε₁ rises through zero with an ε₂ under 2, or under 5 if that zero is sharp. The strongest peak of energy loss can lie far higher."], "values": {"unscreened_plasma_energy_of_free_electrons_eV": 5.18, "least_unscreened_plasma_energy_over_polarisations_eV": 4.99, "polarisation_of_plasmon_and_onset": "none, as they are those of the mean ε", "lowest_plasmon_eV": 1.99, "interband_onset_eV": null, "width_of_clear_window_above_plasmon_eV": 0.82, "reflectance_percent": {"450 nm": 18, "550 nm": 5, "633 nm": 28, "650 nm": 43}, "permittivity_at_633_nm": {"ε1": -0.28, "ε2": 0.8}, "dip_in_reflectance": {"wavelength_nm": 580, "reflectance_percent": 3}, "interband_ε2": {"0.5 eV": 16, "0.75 eV": 6.4, "1 eV": 2.8, "1.25 eV": 1.7, "1.5 eV": 0.86, "2 eV": 0.43, "3 eV": 2.7, "5 eV": 4.6}, "plasmonic_quality_−ε1/ε2_at_633_nm": 0.35, "colour_CIELAB": {"L*": 34, "a*": 36, "b*": -26, "C*": 44}, "sunlight_absorbed_by_an_opaque_piece_percent": 45, "daylight_through_a_10_nm_film_percent": 92, "width_of_hyperbolic_range_eV": 0.0, "absorption_of_a_small_sphere_in_water_um2_per_um3": {"400 to 700 nm": 9.7, "700 to 1350 nm": 32}, "mean_interband_ε2_from_800_to_2500_nm": 5.1}, "structure": {"cell": {"a": 13.958, "b": 3.205, "c": 6.395, "beta": 103.09}, "sites": [["Mg", "2a", 0, 0, 0], ["Sc", "4i", 0.3345, 0, 0.6686], ["Zr", "2c", 0, 0, 0.5], ["Zr", "4i", 0.3353, 0, 0.166], ["N", "4i", 0.1673, 0, 0.0824], ["N", "4i", 0.1663, 0, 0.584], ["N", "4i", 0.4996, 0, 0.253]], "relaxed_in": "r²SCAN", "starting_structure": "a calculated one from the Alexandria database"}, "ground_state": {"method": "r²SCAN", "program": "dft", "energy_above_hull_meV_per_atom": 19, "magnetic_order": "none"}, "notes_on_the_results": {"notes": ["The free electrons' plasma energy is 5.18 eV (5.5 along b, 5.1 along a and 5.0 perpendicular to the ab plane). With the transitions between bands, the lowest plasmon lies at 1.99 eV, where the mean ε₁ rises through zero and ε₂, with the free electrons' part, is 0.77.", "Up to 8 eV, the mean ε₂ of the transitions between bands has local peaks of 19 at 0.6 eV and 5.4 at 3.9 eV. It is already over 1 at 0.3 eV, the lowest energy that is looked at, so no onset is given. But it falls under 1 higher up. Counting only energies below 5 eV, it stays there longest from 1.41 eV, and that stretch ends at 2.81 eV. It stays under 1 from the plasmon up to 2.81 eV, which is a clear window of 0.82 eV.", "At 633 nm, by axis, ε is −0.57 + 0.96i at 25° from c, −0.50 + 0.65i along b and 0.23 + 0.78i at 11° from a. Depending on the polarisation, the reflectance runs from 12 to 39%, a contrast of 27 points.", "Between 0.5 and 5 eV, a small sphere of it in water absorbs with its most prominent peak at 1.70 eV, where its cross-section for each volume is 137 μm² per μm³ and ε is −3.6 + 0.95i for the polarisation that absorbs most. The sphere's plasmon needs ε₁ near −3.5 and a small ε₂.", "From 1.94 eV to 2.01 eV, ε₁ is negative for one polarisation and positive for another. But to count as hyperbolic it has to be larger in size than ε₂ in both, and no such range is 0.05 eV wide. Within that stretch it comes nearest at 1.98 eV, where ε is −0.29 + 0.64i along b and 0.43 + 0.76i at 10° from a."]}, "run_times": {"this_property": ["r²SCAN single point with independent-particle optics (12 atoms, 450 k-points, 121 bands, k·p interpolation between the k-points): 58 s on 16 vCPUs (AMD EPYC)."]}}